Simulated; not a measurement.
{"formula": "VWO4", "space_group": "Cmmm", "property": "shifts of the vibrations at Γ with pressure", "method": {"name": "harmonic modes at Γ, from force constants by displacements in r²SCAN+U, in cells with 1% less and more volume, with the shape and atoms relaxed, in the same magnetic order", "program": "The DFT code, with our own scripts for the modes and their slopes", "known_error": "We haven't tested a magnet's slopes against measurement, but in 14 insulators without moments, half of 62 measured slopes, all under 10 cm⁻¹ per GPa, were met within 0.4."}, "notes": ["A Grüneisen parameter is −d ln ν/d ln V, and a slope is that times the frequency over the bulk modulus, both at zero pressure and 0 K.", "In our tests, two codes' Grüneisen parameters differed by up to 0.15 for lines above 170 cm⁻¹, and mostly by up to 0.4 for those from 90 to 150, and none under 90 was compared. For a line near 90 cm⁻¹ that pressure softens fast, they were −5.9 and −4.4.", "Polar modes are taken at their transverse frequencies.", "Wavevectors q are in the reciprocal axes of the conventional cell.", "The values leave out spin–orbit coupling.", "The remaining notes are on the crystal's structure and ground state.", "The gap in r²SCAN+U may be too narrow, but a U on Mo or W can also open a gap in a crystal that is really a metal.", "The magnetic orders were compared without spin–orbit coupling, which is strong on W, and can change which is lowest.", "r²SCAN+U can choose the wrong magnetic order, or give one to a crystal that really has none."], "caution": "The crystal's structure or ground state is in some doubt; see the notes after the results.", "structure": {"cell": {"a": 6.41, "b": 6.487, "c": 3.152}, "sites": [["V", "2a", 0, 0, 0], ["W", "2c", 0.5, 0, 0.5], ["O", "4h", 0.2034, 0, 0.5], ["O", "4i", 0, 0.305, 0]], "relaxed_in": "r²SCAN+U (U = 1 eV on V and 3 eV on W)", "starting_structure": "a guess, made by putting other elements into another crystal's structure, and relaxing or resizing it with learned potentials"}, "values": {"highest_mode_slope_cm-1_per_GPa": 4.2, "highest_mode_gruneisen_parameter": 1.23, "least_gruneisen_parameter_of_modes_from_50_cm-1": -3.9, "modes": [{"frequency_cm-1": 114, "symmetry": "B1u", "allowed_in": "infrared", "gruneisen_parameter": -0.7, "slope_cm-1_per_GPa": -0.3, "kinetic_energy_and_motion": "O 35%, W 34%, V 30%"}, {"frequency_cm-1": 164, "symmetry": "B1g", "allowed_in": "Raman", "gruneisen_parameter": -3.9, "slope_cm-1_per_GPa": -2.7, "kinetic_energy_and_motion": "O 100%"}, {"frequency_cm-1": 174, "symmetry": "B3u", "allowed_in": "infrared", "gruneisen_parameter": -0.79, "slope_cm-1_per_GPa": -0.6, "kinetic_energy_and_motion": "O 74%, V 21%"}, {"frequency_cm-1": 288, "symmetry": "B2u", "allowed_in": "infrared", "gruneisen_parameter": 0.2, "slope_cm-1_per_GPa": 0.2, "kinetic_energy_and_motion": "O 55%, W 30%"}, {"frequency_cm-1": 289, "symmetry": "B2g", "allowed_in": "Raman", "gruneisen_parameter": 1.42, "slope_cm-1_per_GPa": 1.7, "kinetic_energy_and_motion": "O 100%; stretches V–O"}, {"frequency_cm-1": 334, "symmetry": "B3u", "allowed_in": "infrared", "gruneisen_parameter": 0.69, "slope_cm-1_per_GPa": 1.0, "kinetic_energy_and_motion": "V 62%, W 30%"}, {"frequency_cm-1": 348, "symmetry": "B2u", "allowed_in": "infrared", "gruneisen_parameter": 1.97, "slope_cm-1_per_GPa": 2.9, "kinetic_energy_and_motion": "V 68%, O 30%"}, {"frequency_cm-1": 350, "symmetry": "B1u", "allowed_in": "infrared", "gruneisen_parameter": 2.65, "slope_cm-1_per_GPa": 3.9, "kinetic_energy_and_motion": "V 52%, O 48%; stretches V–O"}, {"frequency_cm-1": 414, "symmetry": "B1g", "allowed_in": "Raman", "gruneisen_parameter": 0.09, "slope_cm-1_per_GPa": 0.1, "kinetic_energy_and_motion": "O 100%"}, {"frequency_cm-1": 529, "symmetry": "B3u", "allowed_in": "infrared", "gruneisen_parameter": 2.02, "slope_cm-1_per_GPa": 4.5, "kinetic_energy_and_motion": "O 96%; stretches W–O"}, {"frequency_cm-1": 544, "symmetry": "B1u", "allowed_in": "infrared", "gruneisen_parameter": 1.51, "slope_cm-1_per_GPa": 3.4, "kinetic_energy_and_motion": "O 95%; stretches W–O"}, {"frequency_cm-1": 546, "symmetry": "B2u", "allowed_in": "infrared", "gruneisen_parameter": 2.22, "slope_cm-1_per_GPa": 5.1, "kinetic_energy_and_motion": "O 94%; stretches W–O and V–O"}, {"frequency_cm-1": 571, "symmetry": "B3g", "allowed_in": "Raman", "gruneisen_parameter": 1.43, "slope_cm-1_per_GPa": 3.4, "kinetic_energy_and_motion": "O 100%; stretches W–O"}, {"frequency_cm-1": 630, "symmetry": "Ag", "allowed_in": "Raman", "gruneisen_parameter": 2.07, "slope_cm-1_per_GPa": 5.5, "kinetic_energy_and_motion": "O 100%; stretches W–O and V–O"}, {"frequency_cm-1": 815, "symmetry": "Ag", "allowed_in": "Raman", "gruneisen_parameter": 1.23, "slope_cm-1_per_GPa": 4.2, "kinetic_energy_and_motion": "O 100%; stretches W–O and V–O"}], "bulk_modulus_GPa": 238, "percent_change_of_axes_for_1_percent_of_volume": {"a": 0.37, "b": 0.42, "c": 0.22}}, "ground_state": {"method": "r²SCAN+U", "program": "dft", "energy_above_hull_meV_per_atom": 0, "magnetic_order": "ferromagnetic"}, "notes_on_the_results": {"notes": ["Its harmonic spectrum, by frozen waves, has a mode of 736i cm⁻¹ at q = (0, 0, 1/2), so the crystal may distort at 0 K, and all of this is for the undistorted structure. With a Hubbard U, so large an imaginary mode, beside unusually noisy force constants, probably means that the electrons' calculated state is itself unstable, or nearly so, to an order of charges or orbitals that its cell or symmetry leaves out. It then doesn't show that the real crystal distorts. The numbers here are for that same state, and may be far off.", "The remaining notes are on the crystal's structure and ground state.", "The gap depends on the magnetic order: on the k-points of the final runs in r²SCAN+U, an order with opposed spins at +10.0 meV per V or W atom has a gap about 0.6 eV wider than the given order's.", "A U works against bonds between atoms of Mo or W, and favours moments in their place. In this crystal, atoms of Mo or W have moments, and their polyhedra share edges or faces. Not all such neighbours really bond. But if these do, their moments, their couplings and the gap may be false, and a form with shorter bonds may be more stable. An oxide may also seem much more stable than it is: of 36 with such moments, the U lowered the energy above the hull in 28, and by over 100 meV per atom in 11."]}, "run_times": {"this_property": ["r²SCAN+U relaxation in a fixed cell, 6 runs (6 atoms, 576 k-points, spin-polarised): from 7 s (1 step) to 15 s (4 steps) on 16 vCPUs (AMD EPYC), summing to 69 s.", "r²SCAN+U finite-difference Γ-point phonons with their ground state, 3 runs (6 atoms, 320 k-points, spin-polarised): 45 to 52 s each on 16 vCPUs (AMD EPYC), summing to 2.5 min.", "Together these used 58 vCPU-minutes."]}}